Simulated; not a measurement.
{"formula": "Ti2MnNiRh2Al2", "space_group": "P-4m2", "property": "orbital make-up of the electronic states", "method": {"name": "r²SCAN, with Löwdin's projections of the states", "program": "our DFT code", "known_error": "In our tests on 61 crystals, our DFT code and VASP agreed within 0.05 eV on a centre and 1 point on a share nine times in ten, but another choice of orbitals often changes a share by 10 to 60% of itself, and typically moves a centre by 0.1 eV, or by 0.3 for an early metal's d and 0.7 for a metal's p."}, "notes": ["Our DFT code projects the states on free atoms' orbitals, made orthogonal by Löwdin's method, and our own script averages over energy, so counts and shares are approximate.", "A shell's centre is the mean energy of the middle 80% of its filled states, over all its element's atoms, and its marks are the means around their 10% and 90% points. Its count includes its share of the bonds, so a formally empty shell has one too.", "Energies are from the Fermi level, and states are counted down to −12 eV, or −17 for Ti 3d and Al 3p. A shell may have gaps between its marks, so its centre is a mean and needn't be a level. Weight in a distant band can pull a mark far out, and the centre too.", "Densities of states are of both spins, and are converged to about 5%, except beside narrow peaks and in dips. Those at the Fermi level are averaged over about 0.1 eV, so beside a steep edge they take in its tail.", "The rest of the states lies in shells that aren't named, such as most elements' outer s, or in no orbital, as between the atoms. Most metals' empty p shells aren't projected on, so their neighbours' counts and shares take in part of that weight."], "caution": "The crystal's structure or ground state is in some doubt; see the notes after the results.", "structure": {"cell": {"a": 4.195, "c": 6.02}, "sites": [["Ti", "2g", 0, 0.5, 0.2412], ["Mn", "1a", 0, 0, 0], ["Ni", "1c", 0.5, 0.5, 0.5], ["Rh", "1b", 0.5, 0.5, 0], ["Rh", "1d", 0, 0, 0.5], ["Al", "2g", 0, 0.5, 0.7517]], "relaxed_in": "r²SCAN", "starting_structure": "a calculated one from the Open Quantum Materials Database"}, "values": {"filled_shells": {"Ti 3d": {"electrons_per_atom": 2.8, "centre_eV": -2.44, "lower_mark_eV": -5.1, "upper_mark_eV": -0.7}, "Mn 3d": {"electrons_per_atom": 6.1, "centre_eV": -1.16, "lower_mark_eV": -3.3, "upper_mark_eV": -0.5}, "Ni 3d": {"electrons_per_atom": 8.9, "centre_eV": -2.3, "lower_mark_eV": -3.8, "upper_mark_eV": -1.2}, "Rh 4d": {"electrons_per_atom": 8.3, "centre_eV": -3.48, "lower_mark_eV": -5.0, "upper_mark_eV": -1.7}, "Al 3p": {"electrons_per_atom": 2.5, "centre_eV": -3.45, "lower_mark_eV": -5.8, "upper_mark_eV": -1.0}}, "states_at_the_fermi_level_per_eV_per_atom": 0.36, "mean_states_per_eV_per_atom_in_ranges_from_the_fermi_level": {"−1.5 to 0 eV": 0.9, "−0.3 to 0 eV": 0.39, "0 to 0.3 eV": 0.34, "0 to 1.5 eV": 0.58}, "shares_at_the_fermi_level_percent": {"Ni 3d": 25, "Ti 3d": 23, "Rh 4d": 19, "Mn 3d": 13, "Al 3p": 12, "the rest": 8}, "states_at_the_fermi_level_per_eV_per_atom_of_its_element": {"Ti 3d": 0.33, "Mn 3d": 0.38, "Ni 3d": 0.72, "Rh 4d": 0.28, "Al 3p": 0.17}}, "ground_state": {"method": "r²SCAN", "program": "our DFT code", "energy_above_hull_meV_per_atom": 0, "magnetic_order": "ferrimagnetic", "kind_of_order_is_decided_in_this_method": false}, "notes_on_the_results": {"notes": ["Within 1.5 eV of the Fermi level the density of states, per eV and atom and averaged over about 0.1 eV, is highest (1.33) at −0.75 eV. Within 1.5 eV of the Fermi level it is lowest (0.33) at +0.30 eV.", "The remaining notes are on the crystal's structure and ground state.", "DFT often gives a metal weak moments that the real one lacks, so this one's may not be real."]}, "run_times": {"this_property": ["Our DFT code, r²SCAN single point with density of states, 2 runs (8 atoms, 2,816-point k-mesh for the density of states, spin-polarised): 66 s (486 k-points) and 99 s (1,521 k-points) on 16 vCPUs (AMD EPYC)."]}}